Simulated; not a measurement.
{"formula": "TiCuGe2", "space_group": "P4/nmm", "property": "surface energy and work function", "of": {"face": "(0 0 1)", "terminations": ["2 Ge, with Ti at 2.06 Å beneath it as cut", "Ti, with Ge at 0.70 Å beneath it as cut"]}, "method": {"name": "r²SCAN on a slab", "program": "dft", "known_error": "In our r²SCAN tests, work functions were 0.2 eV too low on average and up to 0.7 (37 faces of 16 crystals), and five elements' mean surface energies within 21% of measurement; compounds' are untested."}, "notes": ["The surface stress is rough: in our test on one face of a metal, it went from 0.8 to 1.9 N/m with the mesh and the thickness.", "The cut breaks 29.6 Ti–Ge (2.76 Å) bonds per nm², for the two new faces together.", "The slab's two sides differ, so its energy and stress are their means, and any pair of numbers is in the order of the terminations.", "The slab is bare and stoichiometric. A learned potential (PET-OMat) chose its cut and starting positions, from which r²SCAN relaxed it, with its middle held. A reconstruction may have been missed, and no other thickness was tried."], "structure": {"origin_choice": 2, "cell": {"a": 3.676, "c": 8.796}, "sites": [["Ti", "2c", 0.25, 0.25, 0.2662], ["Cu", "2a", 0.75, 0.25, 0], ["Ge", "2b", 0.75, 0.25, 0.5], ["Ge", "2c", 0.25, 0.25, 0.8139]], "relaxed_in": "r²SCAN", "starting_structure": "a calculated one from the Alexandria database", "slab": {"atoms": 16, "thickness_A": 17.6, "surface_cell": {"a": 3.68, "b": 3.68, "gamma": 90.0}}}, "values": {"mean_surface_energy_J_per_m2": 1.57, "work_function_eV": [4.94, 3.56], "mean_tensile_surface_stress_averaged_over_directions_N_per_m": 0.7, "outer_atoms_move_out_from_slab_middle_A": [{"Ge": -0.02}, {"Ti": -0.3}]}, "ground_state": {"method": "r²SCAN", "program": "dft", "energy_above_hull_meV_per_atom": 21, "magnetic_order": "none"}, "run_times": {"this_property": ["The learned potential PET-OMat, first guess at the structure, which DFT may not use (8 atoms): 7 s on 4 vCPUs (Intel Xeon).", "The learned potential PET-OMat, screening and relaxations of candidate slabs, 3 runs (at most 112 atoms): from 18 s (1 face) to 2.0 min (13 faces) on 16 vCPUs (Intel Xeon), summing to 2.8 min.", "r²SCAN relaxation in a fixed cell, 3 runs (cell with vacuum): from 99 s (16 atoms, 100 k-points, 5 steps) to 5.2 min (40 atoms, 28 k-points, 4 steps) on 16 vCPUs, summing to 11 min.", "r²SCAN single point, 2 runs (cell with vacuum): 35 s (24 atoms, 105 k-points) and 3.1 min (40 atoms, 66 k-points) on 16 vCPUs (AMD EPYC).", "r²SCAN single point, 4 runs: from 55 s (8 atoms, 1,800 k-points) to 5.6 min (8 atoms, 1,914 k-points) on 4 vCPUs (AMD EPYC), summing to 11 min.", "Together these used 5.4 vCPU-hours.", "These runs were for 3 cuts of its faces together."]}}